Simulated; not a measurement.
{"formula": "AuInS2", "space_group": "P6_3/mmc", "property": "effective masses", "method": {"name": "r²SCAN without spin–orbit coupling or phonons, as the bare bands' conductivity masses, averaged over each edge's carriers at 300 K", "program": "The DFT code and BoltzTraP2 26.3.1", "known_error": "In our tests against HSE06 with spin–orbit coupling, r²SCAN's mean masses were 8% off for the electrons of 12 semiconductors and 13% off for the holes of nine, which were mostly too light."}, "notes": ["A carrier's mass is the harmonic mean over directions.", "The distance to the next band is the least at one k-point, among the states within 0.1 eV of the edge.", "Coordinates of k are in the reciprocal axes of the conventional cell.", "The remaining notes are on the crystal's structure and ground state.", "The gap in r²SCAN is typically 20 to 30% too narrow, by our tests."], "structure": {"cell": {"a": 3.882, "c": 14.609}, "sites": [["Au", "2c", "1/3", "2/3", 0.25], ["In", "2a", 0, 0, 0], ["S", "4f", "1/3", "2/3", 0.0937]], "relaxed_in": "r²SCAN", "starting_structure": "a calculated one, made by putting other elements into a structure from the Materials Project or the Crystallography Open Database and relaxing it with the learned potential PET-OMat"}, "values": {"electron_mass_mₑ": 0.22, "electron_masses_by_direction_mₑ": {"in the ab plane": 0.28, "along c": 0.16}, "electron_density_of_states_mass_mₑ": 0.23, "effective_density_of_conduction_states_at_300_K_per_cm3": 2.7e+18, "conduction_bottom_at": "Γ", "distance_to_the_next_conduction_band_eV": 1.17, "hole_mass_mₑ": 0.65, "hole_masses_by_direction_mₑ": {"in the ab plane": 0.85, "along c": 0.44}, "hole_density_of_states_mass_mₑ": 4.0, "effective_density_of_valence_states_at_300_K_per_cm3": 2e+20, "valence_top_at": "near k = (0.27, 0, 0)", "distance_to_the_next_valence_band_eV": 0.32}, "ground_state": {"method": "r²SCAN", "program": "dft", "energy_above_hull_meV_per_atom": 0, "magnetic_order": "none"}, "run_times": {"this_property": ["r²SCAN single point with band energies, 2 runs (8 atoms, 72 k-points): 8 s (bands at 32 k-points) and 9 s (bands at 1 k-point) on 4 vCPUs (AMD EPYC).", "r²SCAN single point with band energies, 5 runs (8 atoms, 72 k-points): from 7 s to 17 s (both of those: bands at 320 k-points) on 16 vCPUs (AMD EPYC), summing to 55 s.", "BoltzTraP2, band interpolation and Boltzmann transport (8 atoms, 5 bands, 665 irreducible k-points): 43 s on 4 vCPUs (AMD EPYC).", "Together these used 19 vCPU-minutes."]}}